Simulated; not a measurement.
{"formula": "Y3Mg3Pd2Ga", "space_group": "P-62m", "property": "relaxed structure and formation energy", "method": {"name": "r²SCAN", "program": "our DFT code", "known_error": "On alloys and other crystals with few anions or none in our tests, it missed measured formation enthalpies by 0.05 eV per atom and volumes by 1.5% on average. Its competing phases and elements may have used any of our builds. Put on one zero, their energies agreed within 0.13 meV per atom in nine of ten, but about one magnetic run in fifty ended in another state."}, "notes": ["A learned potential took the relaxation's first steps, and DFT finished it. No distortion of lower symmetry was looked for, except any that an order of spins or orbitals brings, so the crystal may be unstable against one.", "The hull is built from a list of measured and predicted phases of these elements, in the same method. Most of those were relaxed by a learned potential and then loosely by DFT, which in a few left the potential's cell as it was.", "In our tests the cohesive energies of 22 transition metals missed by 0.4 eV per atom on average, and a compound carries its elements' errors in proportion.", "The states at the Fermi level are averaged over about 0.1 eV.", "The formation energy is relative to hcp Y (ferromagnetic in r²SCAN, unlike the real metal; the moments lower that metal by about 40 meV per Y atom), hcp Mg, fcc Pd (ferromagnetic in r²SCAN, unlike the real metal; the moments lower that metal by about 10 meV per Pd atom) and α-Ga.", "Our list of phases has no other structure of this formula, so none was compared."], "values": {"formation_energy_eV_per_atom": -0.599, "energy_above_hull_meV_per_atom": 60, "cohesive_energy_eV_per_atom": 3.77, "band_gap_eV": 0.0, "states_at_fermi_level_per_eV_per_atom": 0.77, "unenhanced_sommerfeld_coefficient_mJ_per_K2_per_mol_of_atoms": 1.81, "density_g_per_cm3": 5.22, "volume_Å3_per_atom": 22.0, "magnetic_order": "none", "dimensions_of_bonding": 3, "is_polar": false, "nearest_neighbours_Å": {"Mg–Ga": 2.76, "Mg–Pd": 2.86, "Y–Pd": 3.04}, "neighbours": {"Y": "4 Pd at 3.04 Å, 1 Ga at 3.10 Å and 6 Mg (2 at 3.25 and 4 at 3.40 Å)", "Mg": "2 Ga at 2.76 Å, 2 Pd at 2.86 Å, 2 Mg at 3.18 Å and 6 Y (2 at 3.25 and 4 at 3.40 Å)", "Pd": "3 Mg at 2.86 Å and 6 Y at 3.04 Å", "Ga": "6 Mg at 2.76 Å and 3 Y at 3.10 Å"}, "shortest_distances_of_other_pairs_Å": {"Y–Y": 3.88}, "lowest_mixture_of_other_formulas": [{"formula": "YMgPd", "space_group": "P-62m", "share_of_atoms": 0.5, "formation_energy_eV_per_atom": -0.688, "structure_is_from": "the Materials Project"}, {"formula": "Y3Mg3PdGa2", "space_group": "P-62m", "share_of_atoms": 0.5, "formation_energy_eV_per_atom": -0.628, "structure_is_from": "OQMD"}], "energy_above_that_mixture_meV_per_atom": 60}, "structure": {"cell": {"a": 7.45, "c": 4.12}, "sites": [["Y", "3f", 0.4159, 0, 0], ["Mg", "3g", 0.7535, 0, 0.5], ["Pd", "2d", "1/3", "2/3", 0.5], ["Ga", "1a", 0, 0, 0]], "relaxed_in": "r²SCAN", "before_relaxation": {"source": "a calculated one from the Open Quantum Materials Database", "space_group": "P-62m", "cell": {"a": 7.488, "c": 4.13}, "sites": [["Y", "3f", 0.4149, 0, 0], ["Mg", "3g", 0.7504, 0, 0.5], ["Pd", "2d", "1/3", "2/3", 0.5], ["Ga", "1a", 0, 0, 0]]}}, "repeats": [{"of": "relaxation and ground state", "report": ["VASP relaxed Y₃Mg₃Pd₂Ga again in r²SCAN, from our DFT code's structure but with its own starting spins, with VASP's own PAW files and energies of the elements. Our DFT code's values are in brackets.", "It has space group P-62m, with a = 7.410 Å (7.450 Å), c = 4.155 Å (4.120 Å), and no atom shifted by more than 0.004 Å within the cell.", "Formation energy: −0.604 eV per atom (−0.599).", "Volume: 21.96 Å³ per atom (22.00).", "Gap: 0.00 eV (0.00)."], "run_times": {"this_calculation": ["The learned potential PET-OMat, finite-difference Hessian to precondition DFT's relaxation, 3 runs (9 atoms): 7 to 9 s each on 4 vCPUs (AMD EPYC), summing to 24 s."]}}], "notes_on_the_results": {"notes": ["No lower state came from starting with parallel or opposed spins. The first, coarse run had moments, which died in the relaxation."]}, "run_times": {"relaxation_and_ground_state": ["The learned potential PET-MAD, first guess at the structure, which DFT may not use (9 atoms): 14 s on 4 vCPUs (AMD EPYC).", "Our DFT code, r²SCAN single point, 10 runs (9 atoms): from 10 s (225 k-points, light settings) to 34 s (225 k-points, spin-polarised, light settings) on 4 vCPUs (AMD EPYC), summing to 3.3 min.", "Our DFT code, r²SCAN single point, 4 runs (18 atoms, spin-polarised, light settings): from 14 s (5×5×5 k-mesh) to 32 s (180 k-points) on 16 vCPUs (AMD EPYC), summing to 99 s.", "Our DFT code, r²SCAN relaxation, 3 runs (9 atoms): from 15 s (225 k-points, spin-polarised, 4 steps) to 18 s (225 k-points, spin-polarised, 5 steps) on 16 vCPUs (AMD EPYC), summing to 48 s.", "Our DFT code, r²SCAN single point with band energies (9 atoms, 270 k-points, bands at 120 k-points): 13 s on 16 vCPUs (AMD EPYC).", "Together these used 57 vCPU-minutes."]}}